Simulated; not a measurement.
{"formula": "SiSe2", "space_group": "Ibam", "property": "relaxed structure and ground state", "method": {"name": "r²SCAN", "program": "VASP 6.6.1", "in_general": "The crystal is relaxed with density functional theory in VASP, a plane-wave PAW code, using r²SCAN, a meta-GGA functional, with spin. DFT starts from a learned potential's guess (PET-MAD or PET-OMat) where that lies near the starting structure, and from the starting structure too where the guess goes far. A few collinear magnetic orders are tried wherever a moment survives, and the relaxation keeps the starting symmetry unless such an order lowers it. All this is at 0 K, for perfectly ordered crystals, without zero-point energy, spin–orbit coupling, a Hubbard U or long-range dispersion forces. VASP gives the energies, forces and stresses, and our own optimiser moves the atoms and the cell, with the stress corrected for the finite cutoff."}, "structure": {"cell": {"a": 6.247, "b": 9.992, "c": 5.876}, "sites": [["Si", "4a", 0, 0, 0.25], ["Se", "8j", 0.2027, 0.1206, 0]], "relaxed_in": "r²SCAN", "starting_structure": "a measured one from the Crystallography Open Database", "before_relaxation": {"space_group": "Ibam", "cell": {"a": 5.998, "b": 9.669, "c": 5.851}, "sites": [["Si", "4a", 0, 0, 0.25], ["Se", "8j", 0.2116, 0.1234, 0]]}}, "values": {"volume_Å3_per_atom": 30.57, "density_g_per_cm3": 3.37, "formation_energy_eV_per_atom": -0.515, "cohesive_energy_eV_per_atom": 3.76, "band_gap_eV": 2.32, "least_direct_gap_eV": 2.44, "magnetic_order": "none"}, "measured": ["Measured at an unlisted temperature: a = 5.998 Å, b = 9.669 Å and c = 5.851 Å (Peters and Krebs, Acta Crystallographica B 38, 1270, 1982; COD 2107125). The relaxed volume is 8.1% larger. In the measured cell, the relaxed fractional coordinates put every atom within 0.06 Å of its measured place."], "notes_on_the_results": {"notes": ["Relaxed SiSe₂: space group Ibam, 6 atoms in the primitive cell, 30.57 Å³ per atom, 3.37 g/cm³", "Neighbours: Si has 4 Se at 2.28 Å [SiSe₄ tetrahedron, angles 100 to 116°]. Se has 2 Si at 2.28 Å (80° apart). The shortest Si–Si distance is 2.94 Å.", "The strongest bonds, judged by their lengths, form chains, and the shortest contact between those is Se–Se at 3.96 Å.", "Formation energy: −0.515 eV per atom, from Si (space group Fd-3m) and trigonal Se (space group P3_121).", "Magnetism: no moments survive from a start with parallel spins.", "Band gap (r²SCAN): 2.32 eV, indirect, from a point near k = (0.6, 0, 0) to the zone-boundary point k = (0, 1, 0). The least direct gap is 2.44 eV, at the zone-boundary point k = (0, 1, 0). Here k is in the reciprocal axes of the conventional cell."]}, "run_times": {"this_calculation": ["VASP, r²SCAN single point (6 atoms, 3×3×3 k-mesh, spin-polarised, light settings): 52 s on 4 vCPUs (AMD EPYC).", "The learned potential PET-OMat, finite-difference Hessian to precondition DFT's relaxation, 2 runs (6 atoms): 8 s each on 4 vCPUs (AMD EPYC).", "VASP, r²SCAN relaxation, 2 runs (6 atoms): 2.0 min (3×3×3 k-mesh, 4 steps) and 3.0 min (5×5×5 k-mesh, 3 steps) on 4 vCPUs (AMD EPYC).", "VASP, r²SCAN single point with band energies (6 atoms, 48 k-points, bands at 88 k-points): 2.4 min on 4 vCPUs (AMD EPYC).", "Together these used 34 vCPU-minutes."]}}